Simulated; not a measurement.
{"formula": "BaAs2F8", "space_group": "C2/m", "property": "band gap", "method": {"name": "HSE06, without phonons or spin–orbit coupling, but for the values that name the coupling", "program": "dft"}, "notes": ["HSE06's band edges were sought on its k-mesh, at points where the ground state's bands lie at or near their edges, and where its own levels pointed to a narrower gap. So a place that symmetry doesn't fix is usually taken from those bands, and is only rough.", "Coordinates of k are in the reciprocal axes of the conventional cell."], "values": {"band_gap_eV": 6.1, "gap_type": "direct", "valence_top_at": "near k = (0, 0.51, 0)", "conduction_bottom_at": "near k = (0, 0.51, 0)", "least_direct_gap_eV": 6.1, "band_gap_with_spin_orbit_eV": 6.09}, "structure": {"cell": {"a": 9.355, "b": 5.044, "c": 6.855, "beta": 97.24}, "sites": [["Ba", "2a", 0, 0, 0], ["As", "4i", 0.3346, 0, 0.3576], ["F", "4i", 0.1374, 0, 0.4109], ["F", "4i", 0.5064, 0, 0.7986], ["F", "8j", 0.2291, 0.2476, 0.8104]], "relaxed_in": "r²SCAN+rVV10", "starting_structure": "a calculated one from the Alexandria database"}, "ground_state": {"method": "r²SCAN+rVV10", "program": "dft", "energy_above_hull_meV_per_atom": 36, "band_gap_eV": 5.05, "magnetic_order": "none"}, "notes_on_the_results": {"notes": ["The gap with spin–orbit coupling is HSE06's, less the 0.01 eV that the coupling takes from the gap in r²SCAN on this structure."], "on_the_method": {"known_error": "In our tests on 19 halides to which it gave over 6 eV, HSE06 was 2 eV narrower than the measured gap on average."}}, "run_times": {"this_property": ["HSE06 single point with band energies (11 atoms, 36 k-points, bands at 5 k-points): 17 s on 16 vCPUs (AMD EPYC).", "r²SCAN single point, 2 runs (11 atoms): 9 s (60 k-points) and 16 s (240 k-points) on 4 vCPUs (AMD EPYC).", "r²SCAN single point with band energies (11 atoms, 60 k-points, bands at 115 k-points): 9 s on 16 vCPUs (AMD EPYC).", "r²SCAN single point with band energies (11 atoms, 60 k-points, bands at 10 k-points): 8 s on 4 vCPUs (AMD EPYC).", "r²SCAN+SOC single point with band energies (11 atoms, 60 k-points, with a search for the band edges over many further k-points): 15 s on 16 vCPUs (AMD EPYC).", "Together these used 13 vCPU-minutes.", "Of these, the runs added for a study of the band edges with spin–orbit coupling (methods run: r²SCAN, r²SCAN+SOC) used 8.6 vCPU-minutes.", "A calculation may also rest on runs that weren't added for it."]}}